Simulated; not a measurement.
{"formula": "Ti5Ga4", "space_group": "P6_3/mcm", "property": "magnetic moments under pressure", "method": {"name": "r²SCAN, from cells of slightly less and more volume with the shape and atoms relaxed, at 0 K", "program": "dft", "known_error": "In our tests of r²SCAN on three strongly magnetic metals, the net moment's fall with pressure was within 12% of the measured one in two of them, but three times too small in YFe₂, and in 29 crystals whose d ln m/d ln V was 1 or more, another meta-GGA found no magnetic order in half, and typically differed by a factor of two in the rest."}, "notes": ["The remaining notes are on the crystal's structure and ground state.", "r²SCAN can give a metal moments that are too large, or that the real one lacks, and can choose the wrong order."], "caution": "Some of these results are doubtful; see the notes after them.", "values": {"log_moment_slope_with_log_volume": 3.62, "hydrostatic_bulk_modulus_GPa": 118}, "structure": {"cell": {"a": 7.831, "c": 5.423}, "sites": [["Ti", "4d", "1/3", "2/3", 0], ["Ti", "6g", 0.2807, 0, 0.25], ["Ga", "2b", 0, 0, 0], ["Ga", "6g", 0.6196, 0, 0.25]], "relaxed_in": "r²SCAN", "starting_structure": "a measured one from the Crystallography Open Database"}, "ground_state": {"method": "r²SCAN", "program": "dft", "energy_above_hull_meV_per_atom": 18, "magnetic_order": "ferromagnetic", "kind_of_order_is_decided_in_this_method": false}, "notes_on_the_results": {"notes": ["With 2% less and more volume (steps of 0.02 in ln V), and the shape and atoms relaxed, in the same magnetic order, the pressure changes by +2.45 and −2.26 GPa, which is a bulk modulus of 118 GPa. Each 1% of volume changes a by 0.31% and c by 0.39%.", "The integral of the spin density's size, which is 0.29 μB per atom, changes by −6.97% when squeezed and by +7.53% when stretched, so d ln m/d ln V is 3.62. The net moment changes by −0.193 and +0.199 μB per formula unit.", "Its elastic constants didn't settle whether the structure is mechanically stable, and these results are for it with its symmetry kept.", "The remaining notes are on the crystal's structure and ground state.", "The magnetic order is undecided, since the lowest states are too close to rank with confidence."]}, "run_times": {"this_property": ["r²SCAN relaxation in a fixed cell, 5 runs (18 atoms, 441 k-points, spin-polarised): from 30 s (1 step) to 60 s (4 steps) on 16 vCPUs (AMD EPYC), summing to 3.6 min."]}}